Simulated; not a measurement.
{"formula": "Sr2CaNbO6", "space_group": "P2_1/c", "property": "electric field gradients and quadrupole couplings", "method": {"name": "r²SCAN", "program": "dft", "known_error": "In our tests on 74 crystals, none a known magnet or with a U, 83 quadrupole couplings lay typically 10% from the measured ones, but small ones can be far off, and in four salts with nearly degenerate d orbitals Fe's Mössbauer splittings were mostly 1.6 to 3 times too large."}, "notes": ["The gradients are for atoms at rest. Vzz is the tensor's principal value of largest size. A coupling is the size of eQVzz/h, for the isotope's tabulated quadrupole moment Q (Stone, IAEA, INDC(NDS)-0833, 2021). A site's number counts its element's sites in the structure's order.", "The gradients are those of the magnetic state, whose order, uneven filling of the orbitals or slight distortion can give a site a gradient or an asymmetry that the structure's symmetry forbids. Where it makes a site's atoms differ, the largest is given. An NQR line leaves out the hyperfine field of that order, which would split it.", "The remaining notes are on the crystal's structure and ground state.", "r²SCAN can give a metal moments that are too large, or that the real one lacks, and can choose the wrong order."], "caution": "Some of these results are doubtful; see the notes after them.", "values": {"sites": {"Sr": {"Vzz_1e21_V_per_m2": -3.93, "asymmetry": 0.2, "isotope": "87Sr", "quadrupole_coupling_size_MHz": 29.0, "highest_NQR_line_MHz": 4.82}, "Ca": {"Vzz_1e21_V_per_m2": -1.24, "asymmetry": 0.66, "isotope": "43Ca", "quadrupole_coupling_size_MHz": 1.22, "highest_NQR_line_MHz": 0.249}, "Nb": {"Vzz_1e21_V_per_m2": -2.0, "asymmetry": 0.94, "Vzz_axis": "at 23° to its shortest bond (to O)", "isotope": "93Nb", "quadrupole_coupling_size_MHz": 15.5, "highest_NQR_line_MHz": 2.38}, "O1": {"Vzz_1e21_V_per_m2": -1.73, "asymmetry": 0.36, "isotope": "17O", "quadrupole_coupling_size_MHz": 1.07, "highest_NQR_line_MHz": 0.314}, "O2": {"Vzz_1e21_V_per_m2": 5.32, "asymmetry": 0.28, "isotope": "17O", "quadrupole_coupling_size_MHz": 3.29, "highest_NQR_line_MHz": 0.973}, "O3": {"Vzz_1e21_V_per_m2": 5.64, "asymmetry": 0.14, "isotope": "17O", "quadrupole_coupling_size_MHz": 3.49, "highest_NQR_line_MHz": 1.04}}}, "structure": {"cell": {"a": 5.803, "b": 5.983, "c": 10.068, "beta": 124.86}, "sites": [["Sr", "4e", 0.2311, 0.0488, 0.7458], ["Ca", "2a", 0, 0, 0], ["Nb", "2d", 0.5, 0, 0.5], ["O", "4e", 0.1828, 0.1898, 0.4565], ["O", "4e", 0.259, 0.7303, 0.4458], ["O", "4e", 0.3628, 0.0339, 0.2695]], "relaxed_in": "r²SCAN", "starting_structure": "a calculated one from the Alexandria database"}, "ground_state": {"method": "r²SCAN", "program": "dft", "energy_above_hull_meV_per_atom": 95, "magnetic_order": "ferromagnetic", "kind_of_order_is_decided_in_this_method": false}, "notes_on_the_results": {"notes": ["By Löwdin's projections, Nb's d orbitals hold 3.05 electrons, and dxy + dx²−y² − (dxz + dyz)/2 − dz² is −0.03, with z along the axis of Vzz. These counts move charge from anions to cations, so they compare only between sites with like neighbours, and to about 0.03 electron. A positive imbalance makes Vzz more positive, but uneven p orbitals, which aren't counted, often outweigh it.", "At Sr, Ca, O1, O2 and O3, a coarser mesh of k-points may change the gradient by up to a quarter, or by 0.04 × 10²¹ V/m² where it is small.", "Where the asymmetry is near 1, Vzz's sign and axis say little.", "The remaining notes are on the crystal's structure and ground state.", "The magnetic order is undecided, since the lowest states are too close to rank with confidence.", "The crystal's carriers and moments are those of holes in its anions' p bands. A functional without exact exchange spreads such holes too far, and so can a hybrid on the same symmetric structure. A real crystal would probably trap them, on single anions or in bonds between two, and not be a magnetic metal."]}, "run_times": {"this_property": ["r²SCAN single point with electric field gradients, 2 runs (20 atoms, spin-polarised): 54 s (300 k-points) and 91 s (672 k-points) on 16 vCPUs (AMD EPYC).", "r²SCAN single point (20 atoms, 336 k-points, spin-polarised): 86 s on 16 vCPUs (AMD EPYC).", "Together these used 62 vCPU-minutes."]}}